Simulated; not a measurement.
{"fragment": "RuF", "formula": "RuF", "face": "RuAl(100)", "about": "Part of a network of reactions for the thermal atomic layer deposition of RuAl on itself. The slab was cut from the crystal at rev-vdW-DF2's lattice (a = 2.993 Å), and is 8.8 Å thick, with its lowest 57% of atoms held and Al outermost. In rev-vdW-DF2 it had the lowest surface energy of 8 endings of 5 low-index faces that aren't polar, each in its smallest cell, at chemical potentials midway between those of the film's equilibria with its two neighbouring solids. In rev-vdW-DF2's tests of this slab with Cl, CO and an adatom, a finer k-mesh than the energies' moved an energy of adsorption by up to 0.02 eV (0.9%), a wider cell (where the site was the same) by 0.02 eV (0.9%), and more held layers by 0.02 eV (1.2%), where the percentages are of those energies' mean size.", "method": "Plane-wave PAW DFT. rev-vdW-DF2 made the structures and vibrations, from starts that learned potentials proposed, and r²SCAN+rVV10, optB88-vdW and RPBE are single points on those structures. optB88-vdW is close kin to rev-vdW-DF2, so their agreement shows little, and RPBE has no dispersion, so it binds large fragments too weakly. A star marks what is adsorbed. Each fragment is alone in its cell on a clean face, where a film that grows is crowded and rough. Energies are electronic, with no zero-point energy unless they say so. The slab is Al48Ru36, with its lowest 48 atoms held, in a cell of 1.07 nm² by 25 Å, with a dipole correction. Its k-mesh is 2×2 shifted for structures and 3×3 for energies, which are extrapolated from a Gaussian smearing of 0.2 eV. Each energy had a search for lower electronic states. rev-vdW-DF2's also tested for a magnet, and the other methods have spin only where it found one. Free molecules and solids were relaxed in rev-vdW-DF2 too, in cells and meshes of their own, and each method has one cutoff for them and the slab. Atoms count as bonded within 1.22 times the sum of their covalent radii plus 0.1 Å, and hollows of different stacking aren't told apart. Wavenumbers are with the slab held still, so by the reduced mass the stretch of a bond to one of its atoms is too low, by up to about half where that atom is much the lighter.", "search": "The learned potential PET-MAD relaxed 40 starts, which were made by docking it at random sites. It then tried 16 changes to the lowest. Another learned potential relaxed 48 more starts. DFT relaxed 3 of the proposed structures.", "known_errors": ["Against 9 binding energies of H, O and small molecules on Ru, Rh and Ir, derived from measurements, the mean absolute error was 0.33 eV (29% of the mean size) in rev-vdW-DF2, 0.49 (43%) in r²SCAN+rVV10, 0.33 (29%) in optB88-vdW and 0.29 (25%) in RPBE. In rev-vdW-DF2, all of them were too strong. RPBE's error is mostly that of NH₃ and two alkanes, which it binds too weakly or not at all. In rev-vdW-DF2, 7 differences between them of over 0.2 eV (0.61 on average) were 25% off, and 100% had the right sign. So rev-vdW-DF2 missed our pass mark (0.2 eV and 25%, with differences under 50% off and 85% right in sign). Trends between faces are barely tested. No measured case had a halogen, a precursor or a large ligand, or was on Mo or a compound.", "In all 26 whole reactions that were checked against tabulated enthalpies (of metal halides, carbonyls and RuO₄), all four methods put the way from the gaseous precursor to the film too far uphill, by a mean 1.6 to 1.9 eV a molecule (47% to 57% of the mean size). Their spread doesn't show this error, and how it's shared among the steps is unknown.", "A random 75 early fragments were searched again, about three times as hard and from another seed. In rev-vdW-DF2 that found a state over 0.1 eV lower (3% of a mean formation energy) in 6 of them, by at most 0.8 eV. The larger ones among them had had about 50 to 65 starts on PET-MAD, where later ones have 112."], "formation_energy_eV": {"reaction": "Ru(solid) + HF(g) → RuF* + 0.5 H2(g)", "rev-vdW-DF2": 0.27, "r²SCAN+rVV10": 0.52, "optB88-vdW": 0.04, "RPBE": -0.04, "range": "0.56 eV, 257% of their mean size (0.48 eV without RPBE)", "signs": "differ, but only by RPBE's"}, "in_rev-vdW-DF2": {"bonded": "Ru to 4 Al and 1 Ru", "bonds_to_the_slab_Å": {"Ru1–Al(s)": [2.47, 2.47, 2.47, 2.47], "Ru1–Ru(s)": [3.07]}, "own_bonds_Å": {"Ru1–F2": 1.9}, "bader_charge_e": -2.23, "bader_charges_e": {"Ru1": -1.6, "F2": -0.63}, "work_function_eV": {"clean": 3.36, "with_it": 4.79}, "d_band_centre_of_the_bonded_atoms_when_clean_eV": -1.24, "largest_move_of_a_slab_atom_Å": 0.2, "wavenumbers_cm-1": "67 67 163 164 183 575", "structure_Å": "Ru1 0.00 0.00 1.62; F2 0.00 0.00 3.52; Ru(s) 0.00 0.00 -1.45; Al(s) 1.94 0.39 0.15; Al(s) -1.95 -0.39 0.15; Al(s) 0.39 -1.95 0.15; Al(s) -0.39 1.94 0.15"}, "doubts": ["Some of these results are doubtful; see the notes after them."], "notes_on_the_results": {"doubts": ["In DFT 2 of its 3 starts didn't stay whole, and the lowest of those became Ru* + F*, so this minimum may be a high and short-lived one, whose energy is no guide to how strongly the face binds it."]}, "run_times": ["a search for a fragment's poses with the learned potential PET-MAD (86 atoms): 104 s on 16 vCPUs (AMD EPYC).", "relaxations with a learned potential, and not DFT (86 atoms): 6 s on one shared H100.", "rev-vdW-DF2 relaxation of a slab, 4 runs (84 to 86 atoms): 28 to 126 s each on 16 vCPUs (AMD EPYC, Intel Xeon).", "rev-vdW-DF2 single point on a slab, with a search for lower electronic states, 3 runs (84 to 86 atoms): 19 to 231 s each on 16 vCPUs (AMD EPYC).", "r²SCAN+rVV10 single point on a slab, with a search for lower electronic states, 2 runs (84 to 86 atoms): 89 to 136 s each on 16 vCPUs (AMD EPYC, Intel Xeon).", "optB88-vdW single point on a slab, with a search for lower electronic states, 2 runs (84 to 86 atoms): 42 to 134 s each on 16 vCPUs (AMD EPYC, Intel Xeon).", "RPBE single point on a slab, with a search for lower electronic states, 2 runs (84 to 86 atoms): 21 to 56 s each on 16 vCPUs (AMD EPYC, Intel Xeon).", "rev-vdW-DF2 force constants of an adsorbate by finite differences in the DFT code (86 atoms): 132 s on 16 vCPUs (AMD EPYC)."]}